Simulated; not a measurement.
{"series": "Crystals of M(C7H7)(C5H4Me) (C7H7 is C1=CC=C[CH-]C=C1; C5H4Me is Cc1cc[cH-]c1)", "what_changes": "the metal M, or the crystal's form", "about": "These values are gathered from the members' own records, and the series may have further members that aren't given here. A pair of members is compared in the methods that have both. The methods disagree on it if two put it in opposite orders, each by more than any stated margin, and it's otherwise too close to tell if one is within that margin. Signs are counted likewise. A percentage is null where the mean size is within the margin. Agreement between methods doesn't show that they're right.", "quantities": [{"quantity": "the static energy of sublimation, in kJ/mol", "methods_and_checks": ["Plane-wave PAW DFT in VASP 6.6.1, at 520 eV, without spin–orbit coupling. rev-vdW-DF2 relaxed the crystal, with its cell and in its starting symmetry unless a mode at Γ proved clearly unstable, and the free molecule. r²SCAN-D4, r²SCAN+rVV10 and, in all but the dearest crystals, PBE0-D4 are single points on those structures. The compound is taken to stay this crystal and to evaporate whole: melting, other crystal forms, the loss of a ligand and decomposition weren't calculated, so a value doesn't show that it can be sublimed. In a check against measurements, rev-vdW-DF2 met our marks for enthalpies and temperatures, but missed our mark for changes between like compounds. They're mostly halides, carbonyls, cyclopentadienyls and β-diketonates, with no amide or alkoxide. Some vibrations, single points and gases' shapes were redone after its first scores. On 69 measured crystals the enthalpy's mean error was 13% in rev-vdW-DF2, 13% in r²SCAN-D4, 19% in r²SCAN+rVV10 and 11% in PBE0-D4, with biases of +8%, +3%, +17% and +3%. Part of that is the measurements', as two of one compound differ by 13% on average, in the 39 that have several. In rev-vdW-DF2 the change between 92 like pairs was off by 14 kJ/mol (81% of its mean size), with the right sign in 40 of the 53 changes of 10 kJ/mol or more. On 29, the kelvins at which a measured pressure is reached were off by 8%, 12%, 8% and 12%, in that order of methods, and the pressures by a mean 1.0, 1.6, 1.0 and 1.7 powers of ten. For the 16 metal-organics, hypothetical packings included, log10 of the calculated pressure over the measured one averaged +1.2, +1.9, +0.1 and +2.4, and 9 M(acac)3's entropies of sublimation were 12 to 20% too high, which r²SCAN+rVV10's high enthalpies offset. Hypothetical packings were off by 24% in 25 enthalpies and 15% in 6 temperatures, in rev-vdW-DF2. The worst temperature, ZrBr4's, was off by -44%."], "members": [{"member": "Ti(C7H7)(C5H4Me) in P2_1/c, hypothetical, packed as its analogue in COD 4001659", "note": "Free Ti(C7H7)(C5H4Me) has 1 mode under 15 cm⁻¹ in size. Unless it's only a group's turning, such a mode swings too far in the harmonic model, and each may overstate the pressure two to four times.", "rev-vdW-DF2": 103.9, "r²SCAN-D4": 92.1, "r²SCAN+rVV10": 107.7, "PBE0-D4": 89.0}, {"member": "Zr(C7H7)(C5H4Me) in P2_1/c, COD 4001659", "note": "Free Zr(C7H7)(C5H4Me) has 1 mode under 15 cm⁻¹ in size. Unless it's only a group's turning, such a mode swings too far in the harmonic model, and each may overstate the pressure two to four times.", "rev-vdW-DF2": 107.0, "r²SCAN-D4": 94.3, "r²SCAN+rVV10": 111.8, "PBE0-D4": 91.2}, {"member": "Nb(C7H7)(C5H4Me) in P2_1/c, hypothetical, packed as its analogue in COD 4304127", "rev-vdW-DF2": 104.4, "r²SCAN-D4": 92.3, "r²SCAN+rVV10": 108.8, "PBE0-D4": 89.9}, {"member": "Hf(C7H7)(C5H4Me) in P2_1/c, hypothetical, packed as its analogue in COD 4001659", "rev-vdW-DF2": 108.5, "r²SCAN-D4": 95.0, "r²SCAN+rVV10": 113.0, "PBE0-D4": 92.5}, {"member": "Ta(C7H7)(C5H4Me) in P2_1/c, COD 4304127", "rev-vdW-DF2": 106.8, "r²SCAN-D4": 93.4, "r²SCAN+rVV10": 111.2, "PBE0-D4": 91.3}], "agreement": {"margin": 2.0, "all methods": {"on_each_member's_sign": {"agree": 5, "disagree": 0}, "on_each_pair's_order": {"agree": 3, "disagree": 0, "too_close_to_tell": 7}}, "r²SCAN-D4 against rev-vdW-DF2": {"on_each_member's_sign": {"agree": 5, "disagree": 0}, "on_each_pair's_order": {"agree": 3, "disagree": 0, "too_close_to_tell": 7}, "mean_difference": -12.7, "mean_absolute_difference_as_percent_of_the_mean_size": 12.0, "mean_absolute_difference_in_changes_between_members_as_percent_of_their_mean_size": 39.8}, "r²SCAN+rVV10 against rev-vdW-DF2": {"on_each_member's_sign": {"agree": 5, "disagree": 0}, "on_each_pair's_order": {"agree": 6, "disagree": 0, "too_close_to_tell": 4}, "mean_difference": 4.38, "mean_absolute_difference_as_percent_of_the_mean_size": 4.1, "mean_absolute_difference_in_changes_between_members_as_percent_of_their_mean_size": 17.8}, "PBE0-D4 against rev-vdW-DF2": {"on_each_member's_sign": {"agree": 5, "disagree": 0}, "on_each_pair's_order": {"agree": 4, "disagree": 0, "too_close_to_tell": 6}, "mean_difference": -15.3, "mean_absolute_difference_as_percent_of_the_mean_size": 14.5, "mean_absolute_difference_in_changes_between_members_as_percent_of_their_mean_size": 33.1}}}, {"quantity": "the temperature at which the crystal's vapour pressure is 133 Pa, in K", "methods_and_checks": ["Plane-wave PAW DFT in VASP 6.6.1, at 520 eV, without spin–orbit coupling. rev-vdW-DF2 relaxed the crystal, with its cell and in its starting symmetry unless a mode at Γ proved clearly unstable, and the free molecule. r²SCAN-D4, r²SCAN+rVV10 and, in all but the dearest crystals, PBE0-D4 are single points on those structures. The compound is taken to stay this crystal and to evaporate whole: melting, other crystal forms, the loss of a ligand and decomposition weren't calculated, so a value doesn't show that it can be sublimed. Every method shares rev-vdW-DF2's harmonic vibrations. The crystal has no thermal expansion or disorder, which overstates the entropy of sublimation and the pressure. The gas is ideal, with one conformer and any mirror image. Above its melting point the real pressure is the liquid's, which is lower. In a check against measurements, rev-vdW-DF2 met our marks for enthalpies and temperatures, but missed our mark for changes between like compounds. They're mostly halides, carbonyls, cyclopentadienyls and β-diketonates, with no amide or alkoxide. Some vibrations, single points and gases' shapes were redone after its first scores. On 69 measured crystals the enthalpy's mean error was 13% in rev-vdW-DF2, 13% in r²SCAN-D4, 19% in r²SCAN+rVV10 and 11% in PBE0-D4, with biases of +8%, +3%, +17% and +3%. Part of that is the measurements', as two of one compound differ by 13% on average, in the 39 that have several. In rev-vdW-DF2 the change between 92 like pairs was off by 14 kJ/mol (81% of its mean size), with the right sign in 40 of the 53 changes of 10 kJ/mol or more. On 29, the kelvins at which a measured pressure is reached were off by 8%, 12%, 8% and 12%, in that order of methods, and the pressures by a mean 1.0, 1.6, 1.0 and 1.7 powers of ten. For the 16 metal-organics, hypothetical packings included, log10 of the calculated pressure over the measured one averaged +1.2, +1.9, +0.1 and +2.4, and 9 M(acac)3's entropies of sublimation were 12 to 20% too high, which r²SCAN+rVV10's high enthalpies offset. Hypothetical packings were off by 24% in 25 enthalpies and 15% in 6 temperatures, in rev-vdW-DF2. The worst temperature, ZrBr4's, was off by -44%."], "members": [{"member": "Ti(C7H7)(C5H4Me) in P2_1/c, hypothetical, packed as its analogue in COD 4001659", "note": "Free Ti(C7H7)(C5H4Me) has 1 mode under 15 cm⁻¹ in size. Unless it's only a group's turning, such a mode swings too far in the harmonic model, and each may overstate the pressure two to four times.", "rev-vdW-DF2": 384.0, "r²SCAN-D4": 337.0, "r²SCAN+rVV10": 399.0, "PBE0-D4": 325.0}, {"member": "Zr(C7H7)(C5H4Me) in P2_1/c, COD 4001659", "note": "Free Zr(C7H7)(C5H4Me) has 1 mode under 15 cm⁻¹ in size. Unless it's only a group's turning, such a mode swings too far in the harmonic model, and each may overstate the pressure two to four times.", "rev-vdW-DF2": 386.0, "r²SCAN-D4": 337.0, "r²SCAN+rVV10": 404.0, "PBE0-D4": 325.0}], "agreement": {"margin": 5.0, "all methods": {"on_each_member's_sign": {"agree": 2, "disagree": 0}, "on_each_pair's_order": {"agree": 0, "disagree": 0, "too_close_to_tell": 1}}, "r²SCAN-D4 against rev-vdW-DF2": {"on_each_member's_sign": {"agree": 2, "disagree": 0}, "on_each_pair's_order": {"agree": 0, "disagree": 0, "too_close_to_tell": 1}, "mean_difference": -48.0, "mean_absolute_difference_as_percent_of_the_mean_size": 12.5, "mean_absolute_difference_in_changes_between_members_as_percent_of_their_mean_size": null}, "r²SCAN+rVV10 against rev-vdW-DF2": {"on_each_member's_sign": {"agree": 2, "disagree": 0}, "on_each_pair's_order": {"agree": 0, "disagree": 0, "too_close_to_tell": 1}, "mean_difference": 16.5, "mean_absolute_difference_as_percent_of_the_mean_size": 4.3, "mean_absolute_difference_in_changes_between_members_as_percent_of_their_mean_size": null}, "PBE0-D4 against rev-vdW-DF2": {"on_each_member's_sign": {"agree": 2, "disagree": 0}, "on_each_pair's_order": {"agree": 0, "disagree": 0, "too_close_to_tell": 1}, "mean_difference": -60.0, "mean_absolute_difference_as_percent_of_the_mean_size": 15.6, "mean_absolute_difference_in_changes_between_members_as_percent_of_their_mean_size": null}}}]}